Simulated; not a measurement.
{"formula": "Ca8AgN4", "space_group": "I4/m", "property": "orbital make-up of the electronic states", "method": {"name": "r²SCAN, with Löwdin's projections of the states", "program": "our DFT code", "known_error": "In our tests on 61 crystals, our DFT code and VASP agreed within 0.05 eV on a centre and 1 point on a share nine times in ten, but another choice of orbitals often changes a share by 10 to 60% of itself, and typically moves a centre by 0.1 eV, or by 0.3 for an early metal's d and 0.7 for a metal's p."}, "notes": ["Our DFT code projects the states on free atoms' orbitals, made orthogonal by Löwdin's method, and our own script averages over energy, so counts and shares are approximate.", "A shell's centre is the mean energy of the middle 80% of its filled states, over all its element's atoms, and its marks are the means around their 10% and 90% points. Its count includes its share of the bonds, so a formally empty shell has one too.", "What a shell has below the lowest energy that is counted, as in the 2s bands of N, O and F, is left out, so its count can be short.", "Energies are from the Fermi level, and states are counted down to −12 eV. A shell may have gaps between its marks, so its centre is a mean and needn't be a level. Weight in a distant band can pull a mark far out, and the centre too.", "Densities of states are of both spins, and are converged to about 5%, except beside narrow peaks and in dips. Those at the Fermi level are averaged over about 0.1 eV, so beside a steep edge they take in its tail.", "The empty d shell of Ca is projected on for the shares, and not for the counts.", "The d shell of Ca is wide enough to take in part of the neighbours' states, so its weight at the Fermi level can be too high."], "caution": "Some of these results are doubtful; see the notes after them.", "values": {"filled_shells": {"Ag 4d": {"electrons_per_atom": 9.9, "centre_eV": -4.34, "lower_mark_eV": -4.5, "upper_mark_eV": -4.2}, "N 2p": {"electrons_per_atom": 4.9, "centre_eV": -2.32, "lower_mark_eV": -3.1, "upper_mark_eV": -1.8}}, "states_at_the_fermi_level_per_eV_per_atom": 0.24, "mean_states_per_eV_per_atom_in_ranges_from_the_fermi_level": {"−1.5 to 0 eV": 0.17, "−0.3 to 0 eV": 0.26, "0 to 0.3 eV": 0.26, "0 to 1.5 eV": 0.37}, "shares_at_the_fermi_level_percent": {"Ca 3d": 47, "N 2p": 11, "the rest": 42}, "states_at_the_fermi_level_per_eV_per_atom_of_its_element": {"Ag 4d": 0.014, "Ca 3d": 0.18, "N 2p": 0.086}}, "structure": {"cell": {"a": 12.467, "c": 3.593}, "sites": [["Ag", "2a", 0, 0, 0], ["Ca", "8h", 0.0429, 0.3357, 0], ["Ca", "8h", 0.3046, 0.3476, 0], ["N", "8h", 0.1542, 0.6691, 0]], "relaxed_in": "r²SCAN", "starting_structure": "a calculated one from the Alexandria database"}, "ground_state": {"method": "r²SCAN", "program": "our DFT code", "energy_above_hull_meV_per_atom": 71, "magnetic_order": "ferromagnetic", "kind_of_order_is_decided_in_this_method": false}, "notes_on_the_results": {"notes": ["Within 1.5 eV of the Fermi level the density of states, per eV and atom and averaged over about 0.1 eV, is highest (1.08) at the upper end of that range. Within 1.5 eV of the Fermi level it is lowest (0.056) at −1.35 eV.", "The rest of the states lies in shells that aren't named, such as most elements' outer s, or in no orbital, as between the atoms. At the Fermi level it is so large that the named shells are a poor description. Most metals' empty p shells aren't projected on, so their neighbours' counts and shares take in part of that weight.", "The remaining notes are on the crystal's structure and ground state.", "The magnetic order is undecided, since no order with opposed spins was tried. DFT often gives a metal weak moments that the real one lacks, so this one's may not be real."]}, "run_times": {"this_property": ["Our DFT code, r²SCAN single point with density of states, 2 runs (13 atoms, 10×10×10 k-mesh, 19×19×19 k-mesh for the density of states, spin-polarised): 4.9 min each on 16 vCPUs (AMD EPYC).", "Of these, the runs added for the analysis of the shells (methods run: r²SCAN) used 78 vCPU-minutes.", "Of these, the runs added for the analysis of the Fermi level (methods run: r²SCAN) used 78 vCPU-minutes.", "A calculation may also rest on runs that weren't added for it."]}}